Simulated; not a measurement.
{"formula": "RbNaLiBi", "space_group": "R3m", "property": "spin–orbit splittings at the band edges", "method": {"name": "r²SCAN with spin–orbit coupling", "program": "dft", "known_error": "In our tests on 11 semiconductors with no atom heavier than tellurium, r²SCAN's split-off energies were typically 5% under the measured ones (in Carrier and Wei, arXiv:cond-mat/0403409), while its gaps are usually too narrow, and its spin splittings have had only one test against measurement (Sakano et al., arXiv:1205.3005)."}, "notes": ["The bands, and so the gap, were made self-consistent with spin–orbit coupling, with no atom moved.", "The remaining notes are on the crystal's structure and ground state.", "Without spin–orbit coupling, the gap in r²SCAN+rVV10 of a compound of Pb, Bi or Po can be far wider than the real one, as it is in PbTe and Bi₂Te₃."], "values": {"r²SCAN_gap_without_the_coupling_eV": 0.15, "r²SCAN_gap_with_the_coupling_eV": 0.0}, "structure": {"cell": {"a": 5.139, "c": 19.258}, "sites": [["Rb", "3a", 0, 0, 0], ["Na", "3a", 0, 0, 0.1849], ["Li", "3a", 0, 0, 0.4663], ["Bi", "3a", 0, 0, 0.7968]], "relaxed_in": "r²SCAN+rVV10", "starting_structure": "a calculated one from the Alexandria database"}, "ground_state": {"method": "r²SCAN+rVV10", "program": "dft", "energy_above_hull_meV_per_atom": 56, "magnetic_order": "none"}, "notes_on_the_results": {"notes": ["With the coupling any gap is under 0.05 eV in this functional, so there are no band edges to tell of."]}, "run_times": {"this_property": ["r²SCAN single point, 2 runs (4 atoms): 7 s (108 k-points) and 10 s (320 k-points) on 4 vCPUs (Intel Xeon).", "r²SCAN single point with band energies, 2 runs (4 atoms, 196 k-points): 7 s (bands at 6 k-points) and 19 s (bands at 99 k-points) on 4 vCPUs (Intel Xeon).", "r²SCAN+SOC single point with band energies (4 atoms, 108 k-points, with a search for the band edges over many further k-points): 12 s on 16 vCPUs (Intel Xeon).", "Together these used 6.1 vCPU-minutes."]}}